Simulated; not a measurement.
{"formula": "Ag2F5", "space_group": "P-1", "property": "surface energy and band edges", "of": {"face": "(0 0 1)", "terminations": ["F, with F at 0.75 Å and F at 0.88 Å beneath it as cut", "F, with F at 0.49 Å and 2 Ag at 1.52 Å beneath it as cut"]}, "method": {"name": "r²SCAN on a slab, with HSE06 for the band edges that are marked so", "program": "dft", "known_error": "Magnets with a gap are untested, and on ten faces of other crystals ionisation energies were on average 0.8 eV too low in r²SCAN and 0.4 eV off in HSE06, and up to 1.7 and 1.1 too low."}, "notes": ["The slab was started in the crystal's magnetic order, and no other was tried at the face.", "The band edges given are the crystal's own.", "The surface stress is rough: in our test on one face of a metal, it went from 0.8 to 1.9 N/m with the mesh and the thickness.", "The moments are sizes, for each element's outermost atoms, however deep those lie. Each is within a sphere whose radius is about 0.4 of its atom's shortest bond, so a change in that bond at the face changes the value by that alone.", "The cut isn't flat, but goes round some atoms.", "The cut breaks 8.6 Ag–F (2.04 to 2.24 Å) bonds per nm², besides 8.6 Ag–F (2.70 to 2.76 Å) contacts, for the two new faces together.", "The slab's two sides differ, so its energy and stress are their means, and any pair of numbers is in the order of the terminations.", "The slab's atoms weren't shaken in DFT, so any distortion that orders the orbitals at the face may have been missed. In our tests with a U on six faces whose ions have a choice of orbitals, shaking lowered two surface energies, by 12 and 23%.", "The slab is bare and stoichiometric. A learned potential (PET-OMat) chose its cut and starting positions, from which r²SCAN relaxed it, with its middle held. A reconstruction may have been missed.", "The remaining notes are on the crystal's structure and ground state.", "r²SCAN can choose the wrong magnetic order, or give one to a crystal that really has none."], "caution": "Some of these results are doubtful; see the notes after them.", "values": {"mean_surface_energy_J_per_m2": 0.52, "ionisation_energy_eV": [9.07, 7.98], "electron_affinity_eV": [8.64, 7.54], "ionisation_energy_hse06_eV": [10.25, 8.92], "electron_affinity_hse06_eV": [8.42, 7.09], "work_function_eV": [8.8, 7.7], "mean_tensile_surface_stress_averaged_over_directions_N_per_m": 0.6, "outer_atoms_move_out_from_slab_middle_A": [{"F": -0.15}, {"F": -0.53}], "moment_within_spheres_of_topmost_atoms_μB": [{"Ag": 0.03}, {"Ag": 0.1}], "their_moment_within_spheres_in_the_crystal_μB": [{"Ag": 0.01}, {"Ag": {"least": 0, "greatest": 0.41}}]}, "structure": {"cell": {"a": 4.923, "b": 7.373, "c": 11.178, "alpha": 88.72, "beta": 90.75, "gamma": 105.72}, "sites": [["Ag", "1a", 0, 0, 0], ["Ag", "1b", 0, 0, 0.5], ["Ag", "1c", 0, 0.5, 0], ["Ag", "1g", 0, 0.5, 0.5], ["Ag", "2i", 0.455, 0.2876, 0.2672], ["Ag", "2i", 0.4561, 0.7786, 0.2517], ["F", "2i", 0.0151, 0.6594, 0.6355], ["F", "2i", 0.069, 0.7766, 0.9234], ["F", "2i", 0.1164, 0.6256, 0.1599], ["F", "2i", 0.1639, 0.7304, 0.4079], ["F", "2i", 0.2103, 0.0551, 0.6595], ["F", "2i", 0.3092, 0.1677, 0.9133], ["F", "2i", 0.3439, 0.0497, 0.1845], ["F", "2i", 0.3878, 0.1457, 0.4191], ["F", "2i", 0.4414, 0.4749, 0.6483], ["F", "2i", 0.47, 0.5724, 0.8803]], "relaxed_in": "r²SCAN", "starting_structure": "a measured one from the Crystallography Open Database", "slab": {"atoms": 56, "thickness_A": 22.4, "surface_cell": {"a": 4.92, "b": 7.37, "gamma": 105.7}}}, "ground_state": {"method": "r²SCAN", "program": "dft", "energy_above_hull_meV_per_atom": 0, "magnetic_order": "ferrimagnetic"}, "notes_on_the_results": {"notes": ["Relaxing forms new Ag–F bonds of 2.15 Å in place of severed ones.", "It moves F atoms by up to 1.5 Å, so the values are of a face that has rearranged, and may no longer end as it was cut.", "The slab has no gap. That may be because its faces have states of their own or charge passes between them, but also because its d or f electrons have filled other orbitals than in the crystal, so all its values are doubtful.", "HSE06 was run on a mesh that is coarse for a slab with no gap, so its band edges are less sure.", "Another cut of this face, which the learned potential puts about as low or lower, wasn't calculated to the end or failed a check.", "The remaining notes are on the crystal's structure and ground state.", "Its opposed Ag moments are equal, as in an antiferromagnet, and it counts as ferrimagnetic only because no symmetry relates their sites.", "Against the structure on which the magnetic orders were first compared, the lowest one's relaxation strains the crystal by up to 1.1% and shifts atoms by up to 0.15 Å.", "Without a U, the gap in r²SCAN of a compound with moments on an open d shell can be several times too narrow."]}, "run_times": {"this_property": ["The learned potential PET-OMat, first guess at the structure, which DFT may not use (28 atoms): 16 s on 4 vCPUs (AMD EPYC).", "The learned potential PET-OMat, screening and relaxations of candidate slabs, 4 runs: from 2.5 min (at most 96 atoms, 1 face) to 8.0 min (at most 96 atoms, 14 faces) on 16 vCPUs, summing to 20 min.", "r²SCAN relaxation in a fixed cell, 10 runs (spin-polarised, cell with vacuum): from 58 s (28 atoms, 15 k-points, 8 steps) to 8.8 min (56 atoms, 40 k-points, 11 steps) on 16 vCPUs (AMD EPYC), summing to 39 min.", "r²SCAN relaxation in a fixed cell (140 atoms, 20 k-points, spin-polarised, cell with vacuum, 8 steps): 10 min on 32 vCPUs (AMD EPYC).", "r²SCAN single point, 20 runs (spin-polarised): from 28 s (28 atoms, 96 k-points) to 8.3 min (56 atoms, 88 k-points, cell with vacuum) on 16 vCPUs, summing to 78 min.", "r²SCAN single point, 3 runs (140 atoms, 40 k-points, spin-polarised, cell with vacuum): 12 to 25 min each on 32 vCPUs (Intel Xeon), summing to 52 min.", "r²SCAN single point with band energies, 3 runs (spin-polarised): from 12 s (28 atoms, 24 k-points, bands at 1 k-point) to 7.5 min (140 atoms, 8 k-points, bands at 17 k-points, cell with vacuum) on 16 vCPUs (AMD EPYC), summing to 8.1 min.", "HSE06 single point with band energies (28 atoms, 24 k-points, bands at 4 k-points, spin-polarised): 2.1 min on 16 vCPUs (AMD EPYC).", "HSE06 single point, 3 runs (spin-polarised, cell with vacuum): from 3.3 min (28 atoms, 15 k-points) to 19 min (84 atoms, 6 k-points) on 16 vCPUs (AMD EPYC), summing to 40 min.", "Together these used 83 vCPU-hours.", "These runs were for 5 cuts of its faces together."]}}